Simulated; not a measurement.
{"formula": "Y2NiGe3", "space_group": "Pmm2", "property": "orbital make-up of the electronic states", "method": {"name": "r²SCAN, with Löwdin's projections of the states", "program": "our DFT code", "known_error": "In our tests on 61 crystals, our DFT code and VASP agreed within 0.05 eV on a centre and 1 point on a share nine times in ten, but another choice of orbitals often changes a share by 10 to 60% of itself, and typically moves a centre by 0.1 eV, or by 0.3 for an early metal's d and 0.7 for a metal's p."}, "notes": ["Our DFT code projects the states on free atoms' orbitals, made orthogonal by Löwdin's method, and our own script averages over energy, so counts and shares are approximate.", "A shell's centre is the mean energy of the middle 80% of its filled states, over all its element's atoms, and its marks are the means around their 10% and 90% points. Its count includes its share of the bonds, so a formally empty shell has one too.", "Energies are from the Fermi level, and states are counted down to −12 eV, or −17 for Y 4d, Ge 4s and Ge 4p. A shell may have gaps between its marks, so its centre is a mean and needn't be a level. Weight in a distant band can pull a mark far out, and the centre too.", "Densities of states are of both spins, and are converged to about 5%, except beside narrow peaks and in dips. Those at the Fermi level are averaged over about 0.1 eV, so beside a steep edge they take in its tail.", "The rest of the states lies in shells that aren't named, such as most elements' outer s, or in no orbital, as between the atoms. Most metals' empty p shells aren't projected on, so their neighbours' counts and shares take in part of that weight.", "The d shell of Y is wide enough to take in part of the neighbours' states, so its weight in the filled states and at the Fermi level can be too high."], "structure": {"cell": {"a": 4.05, "b": 4.175, "c": 6.992}, "sites": [["Y", "1a", 0, 0, 0], ["Y", "1b", 0, 0.5, 0.4915], ["Ni", "1c", 0.5, 0, 0.313], ["Ge", "1c", 0.5, 0, 0.637], ["Ge", "1d", 0.5, 0.5, 0.1801], ["Ge", "1d", 0.5, 0.5, 0.8274]], "relaxed_in": "r²SCAN", "starting_structure": "a calculated one from the Materials Project"}, "values": {"filled_shells": {"Y 4d": {"electrons_per_atom": 2.1, "centre_eV": -2.64, "lower_mark_eV": -8.2, "upper_mark_eV": -0.4}, "Ni 3d": {"electrons_per_atom": 8.9, "centre_eV": -2.03, "lower_mark_eV": -3.3, "upper_mark_eV": -1.0}, "Ge 4s": {"electrons_per_atom": 1.3, "centre_eV": -9.35, "lower_mark_eV": -11.7, "upper_mark_eV": -4.5}, "Ge 4p": {"electrons_per_atom": 3.0, "centre_eV": -3.48, "lower_mark_eV": -7.4, "upper_mark_eV": -1.1}}, "states_at_the_fermi_level_per_eV_per_atom": 0.41, "mean_states_per_eV_per_atom_in_ranges_from_the_fermi_level": {"−1.5 to 0 eV": 0.61, "−0.3 to 0 eV": 0.34, "0 to 0.3 eV": 0.44, "0 to 1.5 eV": 0.38}, "shares_at_the_fermi_level_percent": {"Y 4d": 52, "Ge 4p": 19, "Ni 3d": 16, "Ge 4s": 4, "the rest": 8}, "states_at_the_fermi_level_per_eV_per_atom_of_its_element": {"Y 4d": 0.64, "Ni 3d": 0.4, "Ge 4s": 0.033, "Ge 4p": 0.16}}, "ground_state": {"method": "r²SCAN", "program": "our DFT code", "energy_above_hull_meV_per_atom": 43, "magnetic_order": "none"}, "notes_on_the_results": {"notes": ["Within 1.5 eV of the Fermi level the density of states, per eV and atom and averaged over about 0.1 eV, is highest (1.20) at −1.45 eV. Within 1.5 eV of the Fermi level it is lowest (0.20) at +0.85 eV.", "The remaining notes are on the crystal's structure and ground state.", "Another structure of this formula, one built by analogy with a form of Ce₂NiGe₃, in space group P6/mmm, lies 39 meV per atom below the crystal."]}, "run_times": {"this_property": ["Our DFT code, r²SCAN single point with density of states (6 atoms, 405 k-points, 2,560-point k-mesh for the density of states): 32 s on 16 vCPUs (AMD EPYC)."]}}